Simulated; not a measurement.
{"material": "amorphous SiO₂/largely crystalline HfO₂ with an oxide layer of Tm", "family": "dipole layers between amorphous silica and largely crystalline hafnia", "design": {"dopant": "Tm", "codopant": null, "share": 50}, "added_cations_1e14_per_cm2": {"Tm": 7.26}, "method": "Learned potentials made this structure. NEP89 quenched the two films, and PET-MAD relaxed them, and then, with every mass set to 25 u, melted the middle of the stack at 5000 K, held it at 3200 K for 4.5 ps, cooled it to 1400 K in 9 ps and then to 100 K, and relaxed it. r²SCAN in our DFT code at 500 eV (PAW, Γ point, dipole correction) then relaxed it for up to 12 steps, towards 0.12 eV/Å. Atoms tagged 0 stayed where the potentials put them, and those tagged 2 moved as one body. The undoped stacks' and crystalline oxides' values were calculated beforehand in our DFT code, with the same PAW files. A threshold shift is the vacuum step of a blank, which is the same stack with a layer of HfO₂, less this stack's. The learned potential is poor for open 4f shells, so it melted Lu in place of Tm, and only the DFT relaxation tells the two apart. There Tm is trivalent, with its 4f electrons held in the core, so their levels are left out of the gap.", "check_against_measurements": "This method missed its check: for six elements, differences between mean shifts were 0.32 V off, where 0.25 was allowed and predicting no change gives 0.44. That supports a large change's direction, and not its size. The other quantities are unchecked. No measured shift was compared for Tm.", "limits": "There is no silicon channel, gate metal or fixed charge, and the layer was put at the interface by hand. The potentials have no explicit long-range electrostatics. PET-MAD's energies favour large dipoles more than r²SCAN's do, so it probably exaggerates differences between layers. The slab's free faces can set its gap. The melt's height is fixed by an assumed volume for each oxide, which the added thickness mostly repeats.", "note": "This is one small glass. Its step scatters from glass to glass by 0.6 to 1.2 V, depending on the layer, so only the mean of many is a prediction. A state's shares are as our DFT code divides it among the atoms, and another division would give other shares.", "caution": "Some of these results are doubtful; see the notes after them.", "zero_of_the_shifts": "The blank only adds HfO₂ to HfO₂, which should shift nothing, yet its vacuum step lies 0.26 ± 0.05 V from that of the stack with no layer, for an unknown cause. So the zero of these shifts is unsure by about that much, and those from the blank were mostly more negative than the measured ones.", "threshold_shift_of_all_cells_V": {"mean": -0.266, "standard_error": 0.083, "cells": 126, "mean_from_the_stack_with_no_layer": -0.01}, "r2SCAN": {"vacuum_step_hafnia_less_silica_eV": -2.149, "slab_gap_eV": 4.164, "highest_filled_state_shares": {"O": 0.95, "Si": 0.03, "Hf": 0.01, "Tm": 0.01}, "lowest_empty_state_shares": {"O": 0.4, "Si": 0.0, "Hf": 0.6, "Tm": 0.0}, "threshold_shift_V": 0.656, "largest_force_left_eV_per_angstrom": 0.122, "dopants": {"Tm": {"effective_coordination_number": 5.16, "oxygen_bond_angstrom": 2.228, "share_of_its_oxygens_on_Si": 0.6, "share_of_its_oxygens_on_Hf": 0.54}}, "Si_O_Si_bridges": 37, "oxygens_on_one_Si": 22, "O_O_bonds": 0}, "HSE06_on_that_structure": {"vacuum_step_hafnia_less_silica_eV": -2.291, "slab_gap_eV": 5.239}, "structure_from_the_learned_potentials": {"cell_angstrom": [10.5, 10.5, 29.0], "elements": "O Si Si O O Si Si O O Si O O Si O O O O O Si O O O O O O O O O Si O O Si O O O Si Si O O O Si O O O Si O O Si O O Si Si Si O Si O O O O Si O O Si Si Si O Si Si O O O O Hf Hf O Hf Hf O O O Hf Hf O O O O O O O O O O Hf O O O Hf Hf Hf O O O O O O Hf O Hf O O O O O O O O O Hf Hf Hf O O O Hf O O O Hf O O Hf Hf Hf O O Hf O O Hf O O Hf O Hf Tm O Tm O O Tm O O O O Tm Tm Tm O O Tm O O O Tm", "tags": "10001011111010010011000010101010111011110000100001011100011010100010011012111211221212221212222112122111222112121122222121111112121121222211112211111111111111111111", "positions_angstrom": [[10.375, 0.088, 9.873], [2.773, 7.508, 6.037], [5.548, 6.995, 6.841], [3.584, 1.217, 7.782], [0.306, 3.528, 10.738], [3.217, 6.475, 8.547], [10.168, 5.015, 10.593], [6.628, 0.46, 15.284], [4.053, 10.468, 10.227], [4.976, 10.094, 11.538], [7.567, 2.575, 9.25], [2.497, 7.604, 7.636], [1.568, 2.683, 11.26], [8.548, 8.969, 5.879], [0.393, 4.509, 6.616], [1.399, 2.535, 14.61], [6.854, 7.806, 7.353], [10.115, 5.268, 8.979], [3.689, 1.352, 9.41], [1.788, 8.249, 12.237], [9.142, 8.653, 8.449], [6.147, 5.694, 6.079], [2.276, 0.732, 5.65], [8.913, 0.657, 7.416], [8.817, 5.267, 11.399], [10.33, 0.14, 5.272], [0.777, 8.304, 9.929], [8.212, 4.478, 7.323], [0.503, 1.398, 13.877], [4.796, 1.503, 5.5], [9.413, 7.848, 14.502], [2.027, 4.667, 6.569], [2.984, 6.843, 10.106], [6.23, 0.692, 11.832], [4.891, 2.33, 9.782], [0.05, 9.358, 8.87], [6.085, 3.351, 9.42], [4.255, 7.368, 15.296], [6.144, 8.942, 11.149], [3.734, 0.066, 15.626], [6.69, 4.342, 6.78], [7.545, 0.778, 5.156], [4.416, 7.71, 5.885], [2.776, 3.269, 6.16], [7.312, 10.125, 11.164], [5.593, 3.934, 7.922], [2.401, 5.958, 5.601], [9.656, 5.201, 7.431], [9.346, 6.672, 6.82], [2.613, 3.449, 12.178], [8.824, 0.057, 5.884], [5.074, 1.054, 15.538], [1.654, 7.312, 10.916], [0.793, 1.511, 12.225], [1.202, 10.078, 5.977], [2.55, 5.073, 8.057], [4.798, 6.534, 8.201], [0.787, 6.015, 11.24], [2.282, 1.89, 10.031], [6.364, 1.635, 5.913], [6.152, 4.394, 10.616], [6.475, 1.238, 7.495], [10.297, 8.221, 15.879], [3.366, 1.736, 6.266], [7.773, 1.135, 8.478], [0.888, 9.844, 7.568], [5.521, 6.479, 14.767], [8.456, 7.984, 7.145], [6.737, 3.186, 5.668], [0.924, 10.317, 13.978], [7.67, 0.03, 9.654], [1.851, 8.677, 5.384], [4.352, 8.534, 19.642], [4.59, 2.152, 23.418], [7.865, 1.88, 17.832], [8.238, 8.62, 19.757], [0.939, 3.699, 16.297], [2.839, 1.004, 23.843], [2.852, 4.537, 20.208], [2.475, 4.874, 15.711], [2.837, 10.07, 22.315], [6.342, 10.068, 22.313], [10.073, 2.05, 16.559], [4.589, 3.405, 21.837], [6.491, 6.027, 16.14], [6.342, 8.696, 23.783], [9.84, 8.694, 23.795], [8.1, 8.657, 21.832], [4.711, 4.325, 18.042], [2.837, 6.256, 23.844], [0.852, 4.89, 18.113], [4.59, 0.681, 22.028], [9.837, 4.815, 22.319], [8.089, 5.933, 22.024], [6.34, 1.003, 23.842], [1.06, 10.266, 18.173], [9.593, 5.853, 18.546], [4.589, 7.403, 23.415], [8.376, 6.094, 15.149], [1.081, 8.657, 21.832], [8.092, 3.407, 21.835], [3.048, 1.998, 19.654], [7.689, 6.895, 18.965], [6.34, 9.533, 20.128], [1.088, 0.684, 22.026], [2.836, 4.816, 22.322], [4.588, 5.93, 22.029], [1.318, 3.333, 19.556], [6.257, 1.993, 19.824], [6.341, 3.445, 23.79], [2.845, 9.794, 20.264], [8.092, 0.684, 22.023], [10.102, 7.485, 19.576], [9.969, 2.159, 19.418], [1.088, 3.406, 21.839], [2.835, 8.696, 23.783], [6.339, 6.255, 23.842], [8.092, 2.151, 23.417], [6.339, 4.817, 22.319], [6.348, 0.543, 18.454], [4.59, 8.655, 21.832], [1.415, 7.988, 15.873], [6.366, 4.598, 20.128], [6.215, 5.597, 18.246], [9.711, 4.595, 20.171], [8.06, 4.48, 18.041], [9.564, 7.049, 16.811], [8.091, 7.403, 23.415], [9.652, 4.589, 15.829], [9.835, 3.443, 23.793], [1.108, 8.895, 19.686], [9.721, 0.68, 17.953], [1.086, 7.404, 23.416], [8.042, 9.888, 18.201], [9.836, 6.251, 23.844], [9.84, 10.065, 22.317], [9.839, 1.0, 23.844], [1.087, 5.932, 22.028], [4.529, 3.326, 19.748], [5.119, 1.559, 17.14], [2.481, 7.717, 18.805], [8.112, 3.146, 19.61], [2.839, 3.446, 23.794], [1.088, 2.15, 23.421], [2.811, 9.099, 14.261], [6.839, 7.047, 13.928], [6.967, 5.219, 12.29], [9.36, 1.457, 14.157], [4.622, 9.897, 18.285], [2.984, 0.759, 17.784], [8.595, 9.829, 12.162], [4.791, 2.316, 14.606], [4.884, 7.059, 18.381], [9.699, 9.716, 16.172], [8.351, 10.011, 14.393], [0.3, 9.858, 11.735], [8.316, 2.823, 15.664], [4.11, 9.774, 12.818], [9.801, 9.95, 20.161], [3.466, 3.778, 14.023], [7.797, 4.452, 14.159], [1.823, 2.587, 17.682], [5.015, 5.275, 13.813], [2.953, 6.63, 16.959]]}, "structure_after_r2SCAN": {"cell_angstrom": [10.5, 10.5, 29.0], "elements": "O Si Si O O Si Si O O Si O O Si O O O O O Si O O O O O O O O O Si O O Si O O O Si Si O O O Si O O O Si O O Si O O Si Si Si O Si O O O O Si O O Si Si Si O Si Si O O O O Hf Hf O Hf Hf O O O Hf Hf O O O O O O O O O O Hf O O O Hf Hf Hf O O O O O O Hf O Hf O O O O O O O O O Hf Hf Hf O O O Hf O O O Hf O O Hf Hf Hf O O Hf O O Hf O O Hf O Hf Tm O Tm O O Tm O O O O Tm Tm Tm O O Tm O O O Tm", "tags": "10001011111010010011000010101010111011110000100001011100011010100010011012111211221212221212222112122111222112121122222121111112121121222211112211111111111111111111", "positions_angstrom": [[10.307, 0.052, 9.878], [2.773, 7.508, 6.037], [5.548, 6.995, 6.841], [3.584, 1.217, 7.782], [0.122, 3.54, 10.774], [3.217, 6.475, 8.547], [10.125, 5.074, 10.579], [6.299, 0.551, 15.326], [3.969, 10.45, 10.234], [4.906, 9.85, 11.437], [7.547, 2.547, 9.283], [2.497, 7.604, 7.636], [1.438, 2.652, 11.106], [8.548, 8.969, 5.879], [0.393, 4.509, 6.616], [1.177, 2.592, 14.182], [6.854, 7.806, 7.353], [10.115, 5.268, 8.979], [3.641, 1.345, 9.399], [1.766, 8.214, 12.221], [9.142, 8.653, 8.449], [6.147, 5.694, 6.079], [2.276, 0.732, 5.65], [8.913, 0.657, 7.416], [8.76, 5.569, 11.242], [10.33, 0.14, 5.272], [0.781, 8.27, 9.9], [8.212, 4.478, 7.323], [0.295, 1.381, 13.589], [4.796, 1.503, 5.5], [9.435, 7.908, 13.939], [2.027, 4.667, 6.569], [3.009, 6.834, 10.116], [6.219, 0.343, 11.883], [4.877, 2.28, 9.815], [0.05, 9.358, 8.87], [6.051, 3.299, 9.386], [4.113, 7.484, 15.184], [6.036, 8.719, 10.839], [3.475, 0.427, 15.265], [6.69, 4.342, 6.78], [7.545, 0.778, 5.156], [4.416, 7.71, 5.885], [2.776, 3.269, 6.16], [7.23, 9.876, 10.979], [5.593, 3.934, 7.922], [2.401, 5.958, 5.601], [9.656, 5.201, 7.431], [9.346, 6.672, 6.82], [2.548, 3.461, 11.911], [8.824, 0.057, 5.884], [4.826, 1.355, 15.318], [1.659, 7.291, 10.9], [0.715, 1.414, 11.974], [1.202, 10.078, 5.977], [2.55, 5.073, 8.057], [4.798, 6.534, 8.201], [0.813, 5.98, 11.236], [2.19, 1.907, 9.865], [6.364, 1.635, 5.913], [6.087, 4.432, 10.503], [6.475, 1.238, 7.495], [10.156, 8.355, 15.373], [3.366, 1.736, 6.266], [7.773, 1.135, 8.478], [0.888, 9.844, 7.568], [5.433, 6.841, 14.495], [8.456, 7.984, 7.145], [6.737, 3.186, 5.668], [0.819, 10.349, 13.813], [7.558, -0.035, 9.551], [1.851, 8.677, 5.384], [4.252, 8.673, 19.065], [4.474, 2.246, 22.788], [7.708, 1.989, 17.245], [8.127, 8.715, 19.15], [0.824, 3.792, 15.748], [2.722, 1.098, 23.212], [2.748, 4.681, 19.574], [2.419, 4.896, 15.205], [2.72, 10.164, 21.685], [6.226, 10.162, 21.683], [9.892, 2.2, 16.033], [4.473, 3.499, 21.206], [6.42, 6.129, 15.695], [6.225, 8.79, 23.153], [9.723, 8.788, 23.164], [7.984, 8.751, 21.202], [4.447, 4.632, 17.461], [2.721, 6.35, 23.213], [0.836, 5.099, 17.533], [4.473, 0.775, 21.397], [9.721, 4.909, 21.689], [7.973, 6.027, 21.393], [6.224, 1.097, 23.211], [0.864, 10.295, 17.563], [9.498, 5.932, 17.936], [4.473, 7.497, 22.785], [8.33, 6.269, 14.634], [0.965, 8.751, 21.202], [7.975, 3.501, 21.204], [2.855, 2.153, 19.223], [7.609, 6.936, 18.472], [6.225, 9.66, 19.52], [0.972, 0.778, 21.396], [2.72, 4.91, 21.691], [4.472, 6.024, 21.398], [1.16, 3.496, 19.011], [6.146, 2.056, 19.243], [6.224, 3.539, 23.159], [2.702, 9.981, 19.587], [7.975, 0.778, 21.393], [9.99, 7.567, 18.966], [9.809, 2.229, 18.859], [0.972, 3.5, 21.209], [2.719, 8.79, 23.153], [6.223, 6.349, 23.212], [7.975, 2.245, 22.787], [6.223, 4.911, 21.688], [6.213, 0.613, 17.798], [4.474, 8.749, 21.202], [1.224, 8.095, 15.557], [6.227, 4.635, 19.513], [6.164, 5.707, 17.728], [9.66, 4.677, 19.554], [7.962, 4.546, 17.463], [9.326, 7.21, 16.294], [7.974, 7.497, 22.784], [9.546, 4.736, 15.309], [9.719, 3.537, 23.163], [0.983, 8.944, 19.073], [9.57, 0.775, 17.364], [0.97, 7.498, 22.786], [7.918, 9.977, 17.627], [9.72, 6.345, 23.214], [9.723, 10.159, 21.687], [9.723, 1.094, 23.214], [0.97, 6.026, 21.398], [4.412, 3.369, 19.071], [4.758, 1.903, 16.927], [2.429, 7.731, 18.406], [7.975, 3.188, 19.011], [2.723, 3.54, 23.164], [0.972, 2.244, 22.791], [2.689, 9.117, 14.186], [6.732, 7.669, 13.839], [6.782, 5.718, 11.845], [9.119, 1.401, 13.725], [4.513, 9.959, 17.634], [2.772, 0.827, 17.472], [8.472, 9.53, 11.949], [4.885, 2.612, 14.336], [4.87, 7.157, 17.985], [9.412, 9.793, 15.634], [7.866, 9.938, 14.047], [0.171, 9.702, 11.726], [8.154, 2.984, 15.106], [4.165, 9.402, 12.739], [9.683, 10.026, 19.57], [3.563, 4.067, 13.582], [7.598, 4.733, 13.649], [1.631, 2.68, 17.194], [4.98, 5.757, 13.359], [2.981, 6.286, 16.857]]}, "notes_on_the_results": {"known_limit": "Where our DFT code holds a lanthanide's 4f shell in the core, it uses pslibrary's PAW files with an added f projector. That projector was set by agreement with VASP, so a repeat in VASP isn't wholly independent. "}, "run_times": ["melt and quench of 2 cells with the learned potential PET-MAD, 64 runs (164 atoms): 2,026 to 4,630 s each on 4 vCPUs (AMD EPYC, Intel Xeon).", "r²SCAN relaxation in our DFT code, 127 runs (164 atoms): 117 to 1,345 s each on 16 vCPUs (AMD EPYC, Intel Xeon).", "HSE06 single point in our DFT code, 4 runs (164 atoms): 503 to 930 s each on 16 vCPUs (AMD EPYC, Intel Xeon)."]}